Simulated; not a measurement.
{"formula": "SmCoO3", "space_group": "Pnma", "property": "Bader charges", "method": {"name": "r²SCAN+U (U = 2.3 eV on Co), with Bader's analysis of the density", "program": "our DFT code", "known_error": "In our tests on ten compounds of lanthanides with 4f in the core, our DFT code's charge on the lanthanide was 0.03 to 0.08 e higher than VASP's, and no other element's differed by more."}, "notes": ["A Bader charge is not an oxidation state: in a salt it's usually smaller, and in an alloy it also counts how the atoms share the space.", "Our own script averages the atoms' charges, and gives any maximum of the density on a bond between two like atoms of a non-metal or metalloid to those atoms.", "The remaining notes are on the crystal's structure and ground state.", "Sm is calculated as trivalent, with its 4f electrons held in the core, so their moment and levels are left out. Its PAW file is pslibrary's, regenerated with an added f projector that was set by agreement with VASP.", "Sm's empty 4f level may really lie below the conduction band, and narrow the gap.", "In a compound of low-spin Fe, Co or Ni without moments, the gap in r²SCAN+U can be too wide as well as too narrow."], "values": {"mean_charges_e": {"Sm": 2.21, "Co": 1.51, "O": -1.24}, "mean_basin_volumes_Å3": {"Sm": 14.0, "Co": 7.1, "O": 10.6}}, "structure": {"cell": {"a": 5.359, "b": 7.49, "c": 5.271}, "sites": [["Sm", "4c", 0.0505, 0.25, 0.4888], ["Co", "4a", 0, 0, 0], ["O", "4c", 0.4858, 0.25, 0.5797], ["O", "8d", 0.2094, 0.5421, 0.7082]], "relaxed_in": "r²SCAN+U (U = 2.3 eV on Co)", "starting_structure": "a measured one from the Crystallography Open Database"}, "ground_state": {"method": "r²SCAN+U", "program": "our DFT code", "energy_above_hull_meV_per_atom": 0, "magnetic_order_without_4f_moments": "none"}, "run_times": {"this_property": ["Our DFT code, r²SCAN+U single point with Bader charges (20 atoms, 200 k-points): 58 s on 4 vCPUs (AMD EPYC)."]}}